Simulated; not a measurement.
{"formula": "Fe10OF19", "space_group": "P1", "property": "magnetic ground state among collinear orders", "method": {"name": "r²SCAN+U (U = 2.5 eV on Fe)", "program": "dft", "known_error": "On oxides and halides with a U in our tests, it told rightly whether a magnet has a net moment or is an antiferromagnet in 158 of 184, missed measured ordered moments by 0.3 μB on average, and gave an order to 10 of 11 that really have none. Its competing phases and elements may have used any of our builds. Put on one zero, their energies agreed within 0.13 meV per atom in nine of ten, but about one magnetic run in fifty ended in another state."}, "notes": ["The moments are spins alone, and a site's is that within a sphere whose radius is about 0.4 of its atom's shortest bond.", "A label such as Fe1 counts that element's sites, in the structure's order.", "In our tests on five chlorides and bromides, the gap in r²SCAN with a U was up to 1.5 eV too narrow. We have tested no fluoride, whose gap may be several eV too narrow."], "caution": "Some of these results are doubtful; see the notes after them.", "structure": {"cell": {"a": 4.703, "b": 8.066, "c": 9.961, "alpha": 73.79, "beta": 89.63, "gamma": 89.74}, "sites": [["Fe", "1a", 0, 0, 0], ["Fe", "1a", -0.0054, 0.3764, 0.8127], ["Fe", "1a", 0.4624, 0.0919, 0.724], ["Fe", "1a", 0.4714, 0.2897, 0.1187], ["Fe", "1a", 0.4784, 0.491, 0.5146], ["Fe", "1a", 0.4808, 0.8925, 0.3155], ["Fe", "1a", 0.4836, 0.6859, 0.9125], ["Fe", "1a", 0.9742, 0.79, 0.6178], ["Fe", "1a", 0.973, 0.1902, 0.4202], ["Fe", "1a", 0.9761, 0.5969, 0.2134], ["O", "1a", 0.1757, 0.1376, 0.8478], ["F", "1a", 0.174, 0.9496, 0.436], ["F", "1a", 0.1711, 0.3526, 0.2368], ["F", "1a", 0.1779, 0.55, 0.6336], ["F", "1a", 0.1807, 0.7636, 0.0307], ["F", "1a", 0.2621, 0.0484, 0.1402], ["F", "1a", 0.2823, 0.654, 0.33], ["F", "1a", 0.2713, 0.45, 0.9395], ["F", "1a", 0.2793, 0.2505, 0.535], ["F", "1a", 0.2842, 0.8432, 0.7348], ["F", "1a", 0.6779, 0.3326, 0.6946], ["F", "1a", 0.6889, 0.9215, 0.9008], ["F", "1a", 0.6711, 0.1331, 0.2995], ["F", "1a", 0.6763, 0.532, 0.0964], ["F", "1a", 0.6806, 0.7322, 0.493], ["F", "1a", 0.7707, 0.0301, 0.6011], ["F", "1a", 0.7704, 0.2111, 1.0065], ["F", "1a", 0.7803, 0.4359, 0.3931], ["F", "1a", 0.7848, 0.6203, 0.7969], ["F", "1a", 0.784, 0.8471, 0.1834]], "relaxed_in": "r²SCAN+U (U = 2.5 eV on Fe)", "starting_structure": "a calculated one from the Materials Project"}, "values": {"magnetic_order": "antiferromagnetic", "kind_of_order_is_decided_in_this_method": true, "net_moment_μB_per_formula_unit": 0.0, "site_moments_μB": {"Fe1": [3.81, -3.81], "Fe2": [3.42, -3.42], "Fe3": [3.33, -3.33], "Fe4": [3.44, -3.44], "Fe5": [3.43, -3.43], "Fe6": [3.45, -3.45], "Fe7": [3.43, -3.43], "Fe8": [3.44, -3.44], "Fe9": [3.44, -3.44], "Fe10": [3.45, -3.45], "O": [0.19, -0.19], "F2": [0.04, -0.04], "F4": [0.04, -0.04], "F7": [0.03, -0.03], "F8": [0.04, -0.04], "F10": [0.03, -0.03], "F13": [0.04, -0.04], "F17": [0.03, -0.03]}, "list_of_orders": [{"order": "the ground state's order (spins opposed in all of the Fe1–Fe2 pairs at 3.07 Å, none of the Fe3–Fe7 pairs at 3.27 Å, all of the Fe4–Fe7 pairs at 3.28 Å, all of the Fe3–Fe5 pairs at 3.30 Å, all of the Fe1–Fe3 pairs at 3.44 Å, all of the Fe3–Fe9 pairs at 3.73 Å and all of the Fe4–Fe9 pairs at 3.74 Å)", "energy_meV_per_magnetic_atom": -26}, {"order": "spins opposed in all of the Fe1–Fe2 pairs at 3.07 Å, none of the Fe3–Fe7 pairs at 3.27 Å, none of the Fe4–Fe7 pairs at 3.28 Å, all of the Fe3–Fe5 pairs at 3.30 Å, all of the Fe1–Fe3 pairs at 3.44 Å, none of the Fe3–Fe9 pairs at 3.73 Å and all of the Fe4–Fe9 pairs at 3.74 Å", "energy_meV_per_magnetic_atom": -24}, {"order": "spins opposed in all of the Fe1–Fe2 pairs at 3.07 Å, none of the Fe3–Fe7 pairs at 3.27 Å, none of the Fe4–Fe7 pairs at 3.28 Å, none of the Fe3–Fe5 pairs at 3.30 Å, all of the Fe1–Fe3 pairs at 3.44 Å, all of the Fe3–Fe9 pairs at 3.73 Å and all of the Fe4–Fe9 pairs at 3.74 Å", "energy_meV_per_magnetic_atom": -23}, {"order": "parallel spins", "energy_meV_per_magnetic_atom": 0}]}, "ground_state": {"method": "r²SCAN+U", "program": "dft", "energy_above_hull_meV_per_atom": 14}, "notes_on_the_results": {"notes": ["By their coarse meshes of k-points, the list's energies can be several meV off.", "Spins are opposed in all of the Fe1–Fe2 pairs at 3.09 Å and in none of the Fe4–Fe6 pairs at 3.26 Å. The pairs that F bridges at over 140° are Fe–F–Fe at 3.81 Å (142°), all opposed.", "This is the lowest state found from 59 collinear starts. The list's distances and energies, per Fe, are from rougher runs with fewer k-points, on the structure relaxed from parallel spins. With the two compared states relaxed and with the full k-points, this state lies 48 meV per Fe below parallel spins. The list leaves out further states, from −22 up.", "The electrons with a U may settle in several states, and this is the lowest that a search found in this cell."]}}